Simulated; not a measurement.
{"formula": "C9H12N4S2", "space_group": "Fdd2", "property": "electric field gradients and quadrupole couplings", "method": {"name": "r²SCAN+rVV10", "program": "dft", "known_error": "In our tests on 74 crystals, 83 quadrupole couplings of various elements lay typically 10% from the measured ones, and within 25% four times in five, though small ones can be far off."}, "notes": ["The gradients are for atoms at rest. Vzz is the tensor's principal value of largest size. A coupling is the size of eQVzz/h, for the isotope's tabulated quadrupole moment Q (Stone, IAEA, INDC(NDS)-0833, 2021). A site's number counts its element's sites in the structure's order.", "Our tests had no ²H, and no ¹⁴N in a molecule. Where water or a CH₃, NH₃ or NH₄ group turns, a measured coupling is an average, and can be far smaller.", "The remaining notes are on the crystal's structure and ground state.", "In a crystal of molecules, the gap in r²SCAN+rVV10 was typically 35 to 45% narrower than by G₀W₀ in our tests."], "structure": {"cell": {"a": 13.413, "b": 35.674, "c": 4.359}, "sites": [["C", "8a", 0, 0, 0], ["C", "16b", 0.016, 0.0539, 0.6355], ["C", "16b", 0.0663, 0.3055, 0.8571], ["C", "16b", 0.0895, 0.1024, 0.2913], ["C", "16b", 0.0908, 0.2775, 0.0527], ["H", "16b", -0.0057, 0.3149, 0.7782], ["H", "16b", 0.0199, 0.1003, 0.1636], ["H", "16b", 0.0535, 0.4848, 0.6427], ["H", "16b", 0.045, 0.2583, 0.1801], ["H", "16b", 0.092, 0.1289, 0.4168], ["H", "16b", 0.0974, 0.3511, 0.3843], ["N", "16b", 0.0563, 0.0265, 0.8176], ["N", "16b", 0.0957, 0.071, 0.5022], ["S", "16b", 0.1054, 0.4361, 0.0858]], "relaxed_in": "r²SCAN+rVV10", "starting_structure": "a measured one from the Crystallography Open Database"}, "values": {"sites": {"C1": {"Vzz_1e21_V_per_m2": -3.98, "asymmetry": 0.79}, "C2": {"Vzz_1e21_V_per_m2": -1.32, "asymmetry": 0.18}, "C3": {"Vzz_1e21_V_per_m2": -2.49, "asymmetry": 0.53}, "C4": {"Vzz_1e21_V_per_m2": 3.8, "asymmetry": 0.05}, "C5": {"Vzz_1e21_V_per_m2": -2.51, "asymmetry": 0.55}, "H1": {"Vzz_1e21_V_per_m2": 2.83, "asymmetry": 0.11, "isotope": "2H", "quadrupole_coupling_size_MHz": 0.195, "highest_NQR_line_MHz": 0.152}, "H2": {"Vzz_1e21_V_per_m2": 2.72, "asymmetry": 0.08, "isotope": "2H", "quadrupole_coupling_size_MHz": 0.188, "highest_NQR_line_MHz": 0.145}, "H3": {"Vzz_1e21_V_per_m2": 2.5, "asymmetry": 0.09, "isotope": "2H", "quadrupole_coupling_size_MHz": 0.172, "highest_NQR_line_MHz": 0.133}, "H4": {"Vzz_1e21_V_per_m2": 2.95, "asymmetry": 0.11, "isotope": "2H", "quadrupole_coupling_size_MHz": 0.204, "highest_NQR_line_MHz": 0.158}, "H5": {"Vzz_1e21_V_per_m2": 2.64, "asymmetry": 0.07, "isotope": "2H", "quadrupole_coupling_size_MHz": 0.182, "highest_NQR_line_MHz": 0.14}, "H6": {"Vzz_1e21_V_per_m2": 2.76, "asymmetry": 0.07, "isotope": "2H", "quadrupole_coupling_size_MHz": 0.19, "highest_NQR_line_MHz": 0.146}, "N1": {"Vzz_1e21_V_per_m2": -6.79, "asymmetry": 0.09, "Vzz_axis": "at 90° to its shortest bond (to C)", "isotope": "14N", "quadrupole_coupling_size_MHz": 3.36, "highest_NQR_line_MHz": 2.59}, "N2": {"Vzz_1e21_V_per_m2": -5.99, "asymmetry": 0.07, "Vzz_axis": "at 89° to its shortest bond (to C)", "isotope": "14N", "quadrupole_coupling_size_MHz": 2.96, "highest_NQR_line_MHz": 2.27}, "S": {"Vzz_1e21_V_per_m2": 22.2, "asymmetry": 0.51, "isotope": "33S", "quadrupole_coupling_size_MHz": 37.3, "highest_NQR_line_MHz": 19.5}}}, "ground_state": {"method": "r²SCAN+rVV10", "program": "dft", "energy_above_hull_meV_per_atom": 183, "magnetic_order": "none"}, "notes_on_the_results": {"notes": ["By Löwdin's projections, N1's p orbital along the axis of Vzz holds 1.51 electrons, and the two across it 1.18 each on average; N2's p orbital along the axis of Vzz holds 1.48 electrons, and the two across it 1.19 each on average. These counts move charge from anions to cations, so they compare only between sites with like neighbours, and to about 0.03 electron. In our tests such counts followed large changes of a gradient, but not always those of about 10%."]}, "run_times": {"this_property": ["r²SCAN+rVV10 single point with electric field gradients (54 atoms, 120 k-points): 24 s on 16 vCPUs (AMD EPYC).", "r²SCAN+rVV10 single point (54 atoms, 120 k-points): 36 s on 16 vCPUs (AMD EPYC).", "Together these used 16 vCPU-minutes."]}}